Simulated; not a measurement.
{"formula": "HfSnO4", "space_group": "Cmmm", "property": "point defect", "of": {"defect": "Hf vacancy"}, "method": {"name": "HSE06 supercell at one k-point, with the atoms held where r²SCAN left them after a search in PBEsol, and corrected for its size", "program": "VASP 6.6.1, with our DFT code for the band gap and the permittivities, and pydefect 0.10.1 for the correction", "known_error": "This sort of defect wasn't checked systematically, but donors' levels deeper than 0.1 eV were 0.3 eV from measured ones on average, and anion vacancies' 0.5 eV; it binds localised holes less deeply than our study in r²SCAN, by up to 2 eV in the widest gaps."}, "notes": ["Charges from +4 to −4 were calculated, in a supercell of 72 atoms whose images lie 9.6 Å apart. There, at one mean-value k-point, away from Γ, VASP relaxed 77 defect structures with PBEsol, and then, with r²SCAN, the best at each charge that the defect held. A relaxation stops, often at its first step in the second functional, once it is predicted to gain under 4 meV more in the first or 8 meV in the second, and that gain is counted. One that runs out of steps may have up to 50 meV left. The size correction (after Kumagai and Oba) uses a static permittivity of 14.2 to 17.7 by axis.", "The remaining notes are on the crystal's structure and ground state.", "The gap in r²SCAN is typically 20 to 30% too narrow, by our tests."], "caution": "Some of these results are doubtful; see the notes after them.", "values": {"stable_charges": null, "transition_levels": null}, "structure": {"cell": {"a": 6.779, "b": 6.831, "c": 3.201}, "sites": [["Hf", "2a", 0, 0, 0], ["Sn", "2c", 0.5, 0, 0.5], ["O", "4h", 0.1957, 0, 0.5], ["O", "4i", 0, 0.3062, 0]], "relaxed_in": "r²SCAN", "starting_structure": "a calculated one, made by putting other elements into a structure from the Materials Project or the Crystallography Open Database and relaxing it with the learned potential PET-OMat"}, "ground_state": {"method": "r²SCAN", "program": "our DFT code", "energy_above_hull_meV_per_atom": 26, "magnetic_order": "none"}, "notes_on_the_results": {"notes": ["VASP then ran HSE06 on nine of the defect's structures and on the perfect cell, with the atoms held. Those are the states that were stable in r²SCAN or might become so, and the hybrid hasn't tested any other charge. The valence-band top is the perfect cell's highest level, moved by r²SCAN's step from its k-point to the true top, and the gap of 4.1 eV is HSE06's by our DFT code. These values leave out spin–orbit coupling, which hardly changes the ground state's gap.", "Its levels in HSE06 aren't settled, since not every run finished soundly.", "Counting from the valence-band top, the study from r²SCAN's energies, in the same gap, has (+4/+3) at 0.27 eV; (+3/+1) at 0.73 eV; (+1/0) at 1.26 eV; (0/−1) at 1.40 eV; (−1/−3) unsettled at 1.53 eV; (−3/−4) at 2.19 eV. That study's energy at a charge of −3 isn't plain r²SCAN's, whose self-interaction tends to spread a carrier. The trapped hole's energy is taken from its orbital, as calculated in the same structure without that carrier. Not all of that study's levels are settled.", "These further numbers aren't settled. By HSE06's own states, at +4, +3, +2, +1, 0, −1, −3 and −4, (+4/+3) lies 0.34 eV above the valence-band top, (+3/+2) lies 0.80 eV above the valence-band top, (+2/+1) lies 0.86 eV above the valence-band top, (+1/−1) lies 1.41 eV above the valence-band top, (−1/−3) lies 1.82 eV above the valence-band top and (−3/−4) lies 1.87 eV above the valence-band top."]}, "run_times": {"this_property": ["Our DFT code, r²SCAN single point (6 atoms, 128 k-points): 15 s on 4 vCPUs (AMD EPYC 7R43).", "Our DFT code, HSE06 single point (6 atoms, 64 k-points): 5 s on 16 vCPUs (AMD EPYC).", "Our DFT code, r²SCAN single point with band energies (6 atoms, 250 k-points, bands at 4 k-points): 7 s on 4 vCPUs (Intel Xeon Platinum 8488C).", "Our DFT code, r²SCAN DFPT Γ-point phonons, permittivity and Born charges with their ground state (6 atoms, 128 k-points, further k-points of its own for the field's response): 26 s on 4 vCPUs (Intel Xeon 6975P-C).", "pydefect, finite-size charge corrections, 84 runs: 2 to 5 s each on 4 vCPUs, summing to 4.2 min.", "Its runs, timed or not, include those on the perfect crystal, and the semilocal search for the defect's structures."]}}